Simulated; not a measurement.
{"material": "amorphous SiO₂/largely crystalline HfO₂ with an oxide layer of 75% Tm and 25% In", "family": "dipole layers between amorphous silica and largely crystalline hafnia", "design": {"dopant": "Tm", "codopant": "In", "share": 25}, "added_cations_1e14_per_cm2": {"In": 1.81, "Tm": 5.44}, "method": "Learned potentials made this structure. NEP89 quenched the two films, and PET-MAD relaxed them, and then, with every mass set to 25 u, melted the middle of the stack at 5000 K, held it at 3200 K for 4.5 ps, cooled it to 1400 K in 9 ps and then to 100 K, and relaxed it. r²SCAN in our DFT code at 500 eV (PAW, Γ point, dipole correction) then relaxed it for up to 12 steps, towards 0.12 eV/Å. Atoms tagged 0 stayed where the potentials put them, and those tagged 2 moved as one body. The undoped stacks' and crystalline oxides' values were calculated beforehand in our DFT code, with the same PAW files. A threshold shift is the vacuum step of a blank, which is the same stack with a layer of HfO₂, less this stack's. The learned potential is poor for open 4f shells, so it melted Lu in place of Tm, and only the DFT relaxation tells the two apart. There Tm is trivalent, with its 4f electrons held in the core, so their levels are left out of the gap.", "check_against_measurements": "This method missed its check: for six elements, differences between mean shifts were 0.32 V off, where 0.25 was allowed and predicting no change gives 0.44. That supports a large change's direction, and not its size. The other quantities are unchecked. No measured shift was compared for In. No measured shift was compared for Tm.", "limits": "There is no silicon channel, gate metal or fixed charge, and the layer was put at the interface by hand. The potentials have no explicit long-range electrostatics. PET-MAD's energies favour large dipoles more than r²SCAN's do, so it probably exaggerates differences between layers. The slab's free faces can set its gap. The melt's height is fixed by an assumed volume for each oxide, which the added thickness mostly repeats.", "note": "This is one small glass. Its step scatters from glass to glass by 0.6 to 1.2 V, depending on the layer, so only the mean of many is a prediction. A state's shares are as our DFT code divides it among the atoms, and another division would give other shares.", "caution": "Some of these results are doubtful; see the notes after them.", "zero_of_the_shifts": "The blank only adds HfO₂ to HfO₂, which should shift nothing, yet its vacuum step lies 0.26 ± 0.05 V from that of the stack with no layer, for an unknown cause. So the zero of these shifts is unsure by about that much, and those from the blank were mostly more negative than the measured ones. This layer's mean shift is negative from the blank and positive from the stack with no layer, so the calculation doesn't show which way it moves a threshold.", "threshold_shift_of_all_cells_V": {"mean": -0.171, "standard_error": 0.075, "cells": 128, "mean_from_the_stack_with_no_layer": 0.094}, "r2SCAN": {"vacuum_step_hafnia_less_silica_eV": -1.407, "slab_gap_eV": 3.541, "highest_filled_state_shares": {"O": 0.95, "Si": 0.0, "Hf": 0.03, "Tm": 0.02, "In": 0.0}, "lowest_empty_state_shares": {"O": 0.53, "Si": 0.06, "Hf": 0.01, "Tm": 0.03, "In": 0.38}, "threshold_shift_V": -0.233, "largest_force_left_eV_per_angstrom": 0.269, "dopants": {"In": {"effective_coordination_number": 3.7, "oxygen_bond_angstrom": 2.047, "share_of_its_oxygens_on_Si": 0.88, "share_of_its_oxygens_on_Hf": 0.12}, "Tm": {"effective_coordination_number": 5.32, "oxygen_bond_angstrom": 2.229, "share_of_its_oxygens_on_Si": 0.5, "share_of_its_oxygens_on_Hf": 0.54}}, "Si_O_Si_bridges": 39, "oxygens_on_one_Si": 18, "O_O_bonds": 0}, "HSE06_on_that_structure": {"vacuum_step_hafnia_less_silica_eV": -1.505, "slab_gap_eV": 4.641}, "structure_from_the_learned_potentials": {"cell_angstrom": [10.5, 10.5, 29.0], "elements": "O O Si O Si O Si O O O O Si O Si O O Si O O O O O O Si O O O O Si O O O Si Si Si O O Si O O Si O Si O O Si Si O O Si O Si Si O Si Si O O O O O O O O O O O Si O O Si Si O O Hf Hf O O O Hf Hf O O O O Hf Hf O Hf O Hf Hf O O O O O O O Hf Hf O O O O O O O O O Hf Hf O O O Hf Hf O O Hf O Hf O O O O Hf O Hf Hf O Hf Hf O O O O O Hf O Hf O O O Tm O O In Tm Tm O In Tm O O O O O Tm O Tm O O O", "tags": "00001100111011010101000000110000100001011011001110101111010001100100101011122122111212212221211121221111211112211212122221222111222112221212122111111111111111111111", "positions_angstrom": [[2.664, 7.051, 7.463], [5.564, 3.476, 7.935], [6.219, 0.589, 6.965], [2.446, 10.055, 8.875], [4.186, 4.236, 11.736], [6.186, 1.27, 10.724], [6.163, 3.412, 6.434], [1.375, 8.033, 5.431], [8.459, 9.432, 15.211], [6.73, 6.965, 10.048], [0.137, 6.552, 16.088], [8.824, 4.387, 7.252], [5.254, 8.708, 11.617], [2.895, 10.478, 14.655], [7.292, 1.156, 8.077], [0.623, 5.761, 11.432], [5.41, 6.345, 5.941], [4.179, 7.423, 9.605], [6.736, 7.254, 5.632], [0.292, 10.212, 10.095], [0.376, 8.959, 7.682], [8.032, 5.595, 7.932], [9.531, 3.603, 8.493], [0.558, 3.048, 8.515], [3.46, 4.846, 8.513], [6.916, 9.828, 6.23], [9.771, 0.41, 12.447], [1.172, 3.229, 15.669], [0.179, 8.973, 6.084], [4.008, 6.889, 5.247], [3.392, 2.081, 8.535], [5.607, 4.732, 5.617], [1.04, 4.154, 11.516], [7.649, 8.38, 6.422], [3.836, 6.4, 8.39], [9.908, 4.815, 6.112], [5.872, 1.86, 5.968], [7.232, 10.454, 15.367], [5.21, 6.528, 7.539], [1.245, 7.812, 9.888], [9.642, 9.933, 11.206], [7.77, 8.082, 8.033], [5.574, 8.15, 10.141], [9.345, 6.66, 9.754], [9.162, 8.438, 5.785], [3.307, 0.58, 7.912], [7.94, 6.81, 8.983], [9.886, 8.325, 11.656], [9.679, 4.37, 17.676], [0.934, 4.253, 6.006], [2.575, 3.988, 12.121], [4.21, 3.451, 8.799], [6.97, 0.341, 9.653], [1.293, 0.285, 14.911], [1.091, 9.244, 9.096], [1.752, 6.29, 16.31], [0.987, 2.714, 5.385], [4.549, 3.5, 10.367], [1.383, 4.032, 7.536], [1.86, 5.415, 5.373], [4.829, 0.07, 7.661], [0.992, 3.317, 10.099], [8.301, 10.23, 10.351], [2.594, 0.757, 6.458], [7.766, 3.491, 6.453], [3.349, 9.038, 13.996], [0.278, 0.039, 5.577], [2.464, 6.873, 5.843], [6.095, 9.478, 9.384], [0.528, 1.597, 7.766], [0.022, 7.132, 10.727], [1.073, 1.298, 6.236], [2.302, 3.492, 19.526], [10.054, 3.363, 20.102], [9.149, 5.088, 19.541], [2.446, 8.658, 23.333], [0.975, 8.661, 21.939], [7.637, 2.578, 18.843], [8.946, 8.669, 21.732], [2.448, 1.656, 23.332], [9.36, 8.73, 19.401], [6.728, 0.67, 14.037], [7.191, 5.177, 19.262], [1.3, 10.409, 23.753], [7.506, 1.034, 16.622], [2.447, 5.154, 23.33], [10.363, 3.407, 22.217], [4.817, 3.365, 20.109], [7.7, 5.159, 23.317], [3.745, 6.906, 23.702], [5.11, 6.908, 22.227], [3.47, 1.645, 19.476], [3.743, 10.407, 23.708], [6.299, 6.846, 16.588], [1.985, 5.211, 17.576], [5.027, 8.634, 18.236], [8.946, 1.658, 21.735], [6.959, 4.014, 16.686], [0.978, 5.156, 21.934], [5.107, 10.408, 22.229], [3.257, 5.292, 19.594], [4.747, 5.277, 18.218], [4.925, 10.496, 20.028], [10.002, 6.841, 20.02], [3.692, 8.662, 21.746], [2.382, 7.055, 19.652], [2.037, 5.559, 14.844], [10.121, 1.726, 17.818], [2.346, 1.768, 17.743], [6.222, 8.659, 21.933], [5.111, 3.407, 22.226], [6.154, 6.819, 18.578], [2.471, 10.233, 19.197], [6.224, 1.656, 21.94], [8.283, 5.841, 14.864], [10.365, 6.908, 22.215], [3.544, 8.642, 19.697], [8.997, 6.911, 23.685], [6.554, 10.406, 23.751], [7.699, 8.659, 23.318], [8.95, 5.16, 21.732], [1.128, 3.335, 17.712], [1.3, 3.408, 23.753], [8.995, 10.411, 23.695], [3.696, 1.655, 21.746], [10.298, 10.422, 20.127], [8.519, 2.787, 16.788], [4.387, 5.796, 11.779], [7.701, 1.657, 23.322], [10.362, 10.411, 22.22], [3.744, 3.404, 23.702], [6.114, 0.002, 18.19], [9.132, 1.494, 19.635], [6.224, 5.159, 21.932], [6.555, 3.412, 23.748], [1.302, 6.905, 23.748], [4.916, 6.934, 20.177], [8.994, 3.41, 23.688], [6.249, 5.428, 15.212], [3.696, 5.154, 21.746], [5.926, 3.595, 18.421], [0.978, 1.659, 21.937], [6.556, 6.91, 23.746], [7.852, 10.327, 19.207], [10.452, 1.634, 13.892], [9.123, 2.906, 14.944], [4.931, 3.398, 12.913], [5.448, 1.354, 12.633], [3.084, 3.609, 14.514], [4.456, 8.273, 15.938], [7.967, 7.682, 18.365], [4.132, 7.532, 12.766], [8.793, 7.646, 16.243], [5.162, 6.906, 14.389], [6.066, 9.694, 16.251], [5.048, 1.738, 18.092], [2.59, 7.606, 16.67], [3.547, 1.254, 13.846], [10.228, 4.859, 14.679], [3.367, 10.22, 16.2], [1.418, 10.36, 17.244], [0.224, 3.567, 12.803], [4.675, 4.277, 15.514], [10.26, 8.966, 17.69]]}, "structure_after_r2SCAN": {"cell_angstrom": [10.5, 10.5, 29.0], "elements": "O O Si O Si O Si O O O O Si O Si O O Si O O O O O O Si O O O O Si O O O Si Si Si O O Si O O Si O Si O O Si Si O O Si O Si Si O Si Si O O O O O O O O O O O Si O O Si Si O O Hf Hf O O O Hf Hf O O O O Hf Hf O Hf O Hf Hf O O O O O O O Hf Hf O O O O O O O O O Hf Hf O O O Hf Hf O O Hf O Hf O O O O Hf O Hf Hf O Hf Hf O O O O O Hf O Hf O O O Tm O O In Tm Tm O In Tm O O O O O Tm O Tm O O O", "tags": "00001100111011010101000000110000100001011011001110101111010001100100101011122122111212212221211121221111211112211212122221222111222112221212122111111111111111111111", "positions_angstrom": [[2.664, 7.051, 7.463], [5.564, 3.476, 7.935], [6.219, 0.589, 6.965], [2.446, 10.055, 8.875], [4.19, 4.161, 11.699], [6.226, 1.249, 10.668], [6.163, 3.412, 6.434], [1.375, 8.033, 5.431], [8.272, 9.018, 14.709], [6.769, 6.939, 10.037], [-0.214, 6.237, 15.911], [8.824, 4.387, 7.252], [5.353, 8.605, 11.629], [2.83, 10.178, 14.415], [7.292, 1.156, 8.077], [0.692, 5.714, 11.374], [5.41, 6.345, 5.941], [4.191, 7.464, 9.574], [6.736, 7.254, 5.632], [0.33, 10.161, 10.138], [0.376, 8.959, 7.682], [8.032, 5.595, 7.932], [9.531, 3.603, 8.493], [0.558, 3.048, 8.515], [3.46, 4.846, 8.513], [6.916, 9.828, 6.23], [9.621, 0.274, 12.398], [1.024, 2.865, 15.423], [0.179, 8.973, 6.084], [4.008, 6.889, 5.247], [3.392, 2.081, 8.535], [5.607, 4.732, 5.617], [1.062, 4.11, 11.487], [7.649, 8.38, 6.422], [3.836, 6.4, 8.39], [9.908, 4.815, 6.112], [5.872, 1.86, 5.968], [7.019, 9.98, 14.943], [5.21, 6.528, 7.539], [1.285, 7.778, 9.861], [9.598, 9.825, 11.147], [7.77, 8.082, 8.033], [5.622, 8.131, 10.113], [9.407, 6.607, 9.687], [9.162, 8.438, 5.785], [3.307, 0.58, 7.912], [7.977, 6.806, 8.972], [9.865, 8.235, 11.596], [9.423, 3.939, 17.188], [0.934, 4.253, 6.006], [2.591, 3.909, 12.136], [4.21, 3.451, 8.799], [6.985, 0.309, 9.6], [1.228, -0.097, 14.672], [1.105, 9.222, 9.093], [1.38, 6.032, 16.244], [0.987, 2.714, 5.385], [4.515, 3.322, 10.381], [1.383, 4.032, 7.536], [1.86, 5.415, 5.373], [4.829, 0.07, 7.661], [1.04, 3.279, 10.076], [8.322, 10.131, 10.205], [2.594, 0.757, 6.458], [7.766, 3.491, 6.453], [3.207, 8.726, 13.733], [0.278, 0.039, 5.577], [2.464, 6.873, 5.843], [6.081, 9.464, 9.35], [0.528, 1.597, 7.766], [0.063, 7.076, 10.683], [1.073, 1.298, 6.236], [2.007, 3.012, 19.211], [9.751, 2.959, 19.616], [8.841, 4.7, 19.058], [2.204, 8.233, 22.89], [0.734, 8.236, 21.497], [7.24, 2.062, 18.33], [8.704, 8.244, 21.29], [2.206, 1.231, 22.89], [9.084, 8.31, 18.994], [6.462, 0.31, 13.715], [6.899, 4.672, 18.746], [1.058, 9.984, 23.311], [7.235, 0.525, 16.222], [2.205, 4.729, 22.888], [10.122, 2.982, 21.775], [4.545, 2.955, 19.579], [7.459, 4.734, 22.874], [3.503, 6.482, 23.26], [4.868, 6.483, 21.785], [3.235, 1.188, 19.076], [3.502, 9.982, 23.265], [6.061, 6.35, 16.16], [1.595, 4.859, 17.419], [4.784, 8.176, 17.808], [8.705, 1.233, 21.292], [6.87, 3.612, 16.219], [0.737, 4.732, 21.492], [4.866, 9.983, 21.787], [2.982, 4.812, 19.239], [4.403, 4.941, 17.833], [4.689, 10.06, 19.592], [9.746, 6.414, 19.595], [3.451, 8.237, 21.304], [2.138, 6.584, 19.43], [1.838, 5.333, 14.828], [9.807, 1.294, 17.463], [1.998, 1.284, 17.431], [5.98, 8.234, 21.491], [4.869, 2.982, 21.784], [5.898, 6.347, 18.17], [2.218, 9.758, 18.864], [5.982, 1.231, 21.498], [7.96, 5.44, 14.485], [10.124, 6.484, 21.773], [3.287, 8.156, 19.271], [8.755, 6.486, 23.243], [6.312, 9.981, 23.309], [7.457, 8.235, 22.876], [8.708, 4.735, 21.29], [0.804, 2.87, 17.513], [1.058, 2.983, 23.311], [8.754, 9.986, 23.253], [3.454, 1.23, 21.304], [9.984, 10.026, 19.697], [8.274, 2.266, 16.403], [4.338, 5.687, 11.414], [7.46, 1.232, 22.88], [10.12, 9.986, 21.777], [3.502, 2.979, 23.26], [5.828, -0.438, 17.729], [8.73, 1.054, 19.215], [5.982, 4.734, 21.49], [6.313, 2.987, 23.306], [1.061, 6.481, 23.306], [4.721, 6.542, 19.77], [8.753, 2.985, 23.246], [6.0, 4.87, 14.814], [3.454, 4.729, 21.304], [5.494, 3.176, 17.7], [0.736, 1.234, 21.495], [6.314, 6.485, 23.304], [7.534, 9.836, 18.797], [10.562, 1.45, 13.717], [8.982, 2.501, 14.608], [4.98, 3.454, 12.964], [5.258, 1.213, 12.448], [2.901, 3.476, 14.477], [4.165, 7.782, 15.655], [7.725, 7.168, 18.008], [4.07, 7.336, 12.494], [8.381, 7.271, 15.859], [4.598, 6.196, 14.136], [5.932, 9.083, 15.806], [4.718, 1.26, 17.607], [2.186, 7.403, 16.604], [3.386, 1.015, 13.59], [9.939, 4.497, 14.594], [3.322, 9.845, 15.933], [1.228, 9.785, 16.902], [0.205, 3.477, 12.697], [4.523, 3.613, 15.734], [9.898, 8.601, 17.263]]}, "notes_on_the_results": {"known_limit": "Where our DFT code holds a lanthanide's 4f shell in the core, it uses pslibrary's PAW files with an added f projector. That projector was set by agreement with VASP, so a repeat in VASP isn't wholly independent. "}, "run_times": ["melt and quench of 2 cells with the learned potential PET-MAD, 64 runs (164 atoms): 2,062 to 6,628 s each on 4 vCPUs (AMD EPYC, Intel Xeon).", "r²SCAN relaxation in our DFT code, 128 runs (164 atoms): 166 to 1,168 s each on 16 vCPUs (AMD EPYC, Intel Xeon).", "HSE06 single point in our DFT code, 4 runs (164 atoms): 522 to 1,091 s each on 16 vCPUs (AMD EPYC, Intel Xeon)."]}